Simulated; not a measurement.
{"material": "amorphous SiO₂/largely crystalline HfO₂ with an oxide layer of 75% Ti and 25% V", "family": "dipole layers between amorphous silica and largely crystalline hafnia", "design": {"dopant": "V", "codopant": "Ti", "share": 75}, "added_cations_1e14_per_cm2": {"Ti": 5.44, "V": 1.81}, "method": "Learned potentials made this structure. NEP89 quenched the two films, and PET-MAD relaxed them, and then, with every mass set to 25 u, melted the middle of the stack at 5000 K, held it at 3200 K for 4.5 ps, cooled it to 1400 K in 9 ps and then to 100 K, and relaxed it. r²SCAN at 500 eV (PAW, Γ point, dipole correction) then relaxed it for up to 12 steps, towards 0.12 eV/Å. Atoms tagged 0 stayed where the potentials put them, and those tagged 2 moved as one body. The undoped stacks' and crystalline oxides' values were calculated beforehand in the DFT code, with the same PAW files. A threshold shift is the vacuum step of a blank, which is the same stack with a layer of HfO₂, less this stack's.", "check_against_measurements": "This method missed its check: for six elements, differences between mean shifts were 0.32 V off, where 0.25 was allowed and predicting no change gives 0.44. That supports a large change's direction, and not its size. The other quantities are unchecked. Measured with Ti alone, in other stacks: about +0.25 V for 1 nm of its oxide (Maeng et al., Applied Physics Letters 96, 082905, 2010). No measured shift was compared for V.", "limits": "There is no silicon channel, gate metal or fixed charge, and the layer was put at the interface by hand. The potentials have no explicit long-range electrostatics. PET-MAD's energies favour large dipoles more than r²SCAN's do, so it probably exaggerates differences between layers. The slab's free faces can set its gap. The melt's height is fixed by an assumed volume for each oxide, which the added thickness mostly repeats.", "note": "This is one small glass. Its step scatters from glass to glass by 0.6 to 1.2 V, depending on the layer, so only the mean of many is a prediction. A state's shares are as the DFT code divides it among the atoms, and another division would give other shares.", "zero_of_the_shifts": "The blank only adds HfO₂ to HfO₂, which should shift nothing, yet its vacuum step lies 0.26 ± 0.05 V from that of the stack with no layer, for an unknown cause. So the zero of these shifts is unsure by about that much, and those from the blank were mostly more negative than the measured ones. This layer's mean shift is negative from the blank and positive from the stack with no layer, so the calculation doesn't show which way it moves a threshold.", "threshold_shift_of_all_cells_V": {"mean": -0.18, "standard_error": 0.066, "cells": 126, "mean_from_the_stack_with_no_layer": 0.095}, "r2SCAN": {"vacuum_step_hafnia_less_silica_eV": -1.475, "slab_gap_eV": 2.338, "highest_filled_state_shares": {"Si": 0.0, "O": 0.94, "Hf": 0.03, "Ti": 0.02, "V": 0.0}, "lowest_empty_state_shares": {"Si": 0.0, "O": 0.22, "Hf": 0.03, "Ti": 0.0, "V": 0.75}, "threshold_shift_V": 0.079, "largest_force_left_eV_per_angstrom": 0.095, "dopants": {"Ti": {"effective_coordination_number": 4.41, "oxygen_bond_angstrom": 1.866, "share_of_its_oxygens_on_Si": 0.3, "share_of_its_oxygens_on_Hf": 0.57}, "V": {"effective_coordination_number": 3.97, "oxygen_bond_angstrom": 1.747, "share_of_its_oxygens_on_Si": 0.0, "share_of_its_oxygens_on_Hf": 0.89}}, "Si_O_Si_bridges": 42, "oxygens_on_one_Si": 12, "O_O_bonds": 0}, "structure_from_the_learned_potentials": {"cell_angstrom": [10.5, 10.5, 29.0], "elements": "Si O O Si O O O O O O O O O O Si O O O O Si O Si O Si O O O Si O O Si O Si Si O O O O O Si O O Si Si Si Si Si O O O O O O Si Si O O O Si Si Si Si O O O O O O Si Si O O O O Hf O O Hf Hf O O Hf O O O O O Hf Hf O O Hf Hf O O Hf O O O O O Hf O O O Hf Hf Hf O O Hf O O O Hf O O O O O O O O Hf O Hf Hf Hf Hf O O O O O O O O Hf Hf Hf Hf O O O O Ti Ti O O O Ti O O O O Ti Ti Ti O O O O V O O O O O V", "tags": "1001111100110100100000001010110110011001000101000001100100111100111110012212212222211111122211212111212122211212122211221122112121112212122211111111111111111111111111111", "positions_angstrom": [[5.475, 5.204, 9.876], [6.033, 1.217, 6.271], [3.886, 8.082, 8.587], [3.095, 3.469, 10.92], [0.644, 1.852, 11.722], [0.91, 6.844, 11.917], [10.209, 0.377, 9.719], [6.935, 4.629, 10.33], [4.447, 2.524, 7.998], [1.002, 2.716, 5.234], [3.144, 3.002, 12.469], [7.516, 1.979, 11.016], [8.086, 0.843, 7.957], [1.63, 7.445, 9.719], [3.244, 1.565, 8.527], [6.092, 9.52, 7.803], [2.069, 4.742, 10.799], [9.304, 9.105, 8.006], [6.905, 5.936, 6.0], [1.547, 9.244, 5.838], [5.449, 5.414, 8.25], [9.769, 4.477, 8.467], [0.288, 3.91, 7.367], [2.596, 6.413, 5.961], [6.75, 0.196, 12.826], [10.462, 9.365, 5.559], [7.782, 10.023, 10.209], [6.982, 0.121, 6.973], [5.865, 7.946, 12.66], [4.499, 4.03, 10.385], [2.14, 1.703, 5.849], [0.1, 4.583, 13.834], [4.753, 7.978, 11.457], [4.805, 9.402, 8.774], [7.857, 9.764, 5.905], [8.935, 3.319, 9.223], [3.239, 8.11, 12.134], [8.753, 5.523, 7.777], [1.642, 5.239, 5.363], [3.292, 2.566, 14.039], [5.622, 3.816, 6.098], [9.032, 7.354, 5.942], [8.516, 5.862, 6.213], [7.747, 0.446, 11.597], [4.952, 2.414, 6.447], [0.142, 0.356, 11.308], [9.152, 8.893, 6.37], [4.192, 6.049, 5.941], [2.104, 0.169, 5.297], [2.278, 7.878, 5.256], [9.487, 4.816, 5.352], [2.798, 2.151, 9.973], [1.177, 9.639, 11.561], [5.515, 5.344, 6.614], [2.284, 7.912, 8.338], [5.068, 9.227, 10.401], [2.138, 6.531, 7.516], [2.01, 1.713, 7.485], [8.86, 10.332, 9.002], [1.588, 8.28, 12.406], [1.149, 6.074, 10.498], [8.026, 3.452, 10.57], [3.814, 0.082, 8.365], [1.738, 9.137, 7.441], [10.462, 5.41, 9.628], [9.262, 0.125, 12.156], [5.023, 6.567, 10.644], [2.533, 7.159, 15.808], [8.895, 2.532, 15.406], [0.465, 4.179, 5.776], [3.65, 2.209, 5.499], [4.951, 5.845, 15.94], [7.311, 10.122, 23.699], [2.063, 3.11, 23.717], [2.621, 8.187, 19.788], [2.064, 10.115, 23.705], [4.507, 6.608, 23.766], [2.579, 4.804, 19.625], [5.936, 3.111, 22.225], [9.751, 3.114, 23.763], [7.311, 3.118, 23.693], [0.691, 10.116, 22.233], [9.752, 6.618, 23.757], [0.92, 6.705, 20.007], [3.553, 6.507, 19.927], [0.986, 10.124, 20.055], [0.998, 3.127, 19.962], [7.789, 1.022, 19.728], [10.379, 6.573, 18.191], [2.063, 6.618, 23.715], [4.507, 3.105, 23.761], [0.693, 3.117, 22.242], [3.167, 5.229, 16.346], [3.067, 3.88, 14.967], [10.076, 4.865, 21.947], [5.229, 10.159, 18.251], [2.099, 8.363, 21.753], [1.465, 8.381, 18.033], [3.602, 9.995, 19.751], [10.278, 2.538, 16.319], [7.348, 8.365, 21.748], [9.856, 8.472, 15.169], [10.074, 8.367, 21.941], [1.535, 5.289, 17.831], [2.102, 4.868, 21.76], [8.606, 8.366, 23.33], [3.355, 1.358, 23.338], [6.22, 0.608, 14.772], [8.721, 6.917, 19.504], [7.349, 4.873, 21.744], [2.542, 1.261, 19.636], [4.506, 10.108, 23.763], [4.686, 1.797, 14.307], [9.752, 10.116, 23.756], [8.602, 1.366, 23.327], [7.346, 1.366, 21.741], [10.451, 10.307, 16.003], [6.357, 6.728, 20.167], [10.075, 1.369, 21.943], [4.82, 1.359, 21.942], [6.276, 9.999, 20.148], [10.065, 6.463, 15.875], [4.825, 4.862, 21.95], [3.355, 8.358, 23.339], [6.12, 3.479, 19.928], [7.685, 4.894, 19.606], [8.603, 4.865, 23.33], [10.278, 9.949, 18.391], [5.937, 10.111, 22.231], [9.234, 1.143, 18.282], [8.76, 9.653, 19.701], [6.422, 1.332, 18.384], [2.099, 1.37, 21.753], [4.823, 8.359, 21.948], [5.482, 10.1, 16.245], [7.313, 6.617, 23.709], [8.633, 2.992, 19.805], [0.694, 6.616, 22.238], [5.942, 6.612, 22.236], [3.358, 4.859, 23.343], [10.181, 2.932, 18.469], [9.619, 8.333, 17.332], [6.744, 8.516, 18.25], [9.44, 4.8, 18.319], [2.576, 10.087, 16.147], [9.237, 5.556, 14.568], [5.045, 2.902, 18.456], [7.708, 1.503, 15.686], [1.979, 1.654, 14.483], [1.277, 1.258, 17.954], [6.452, 4.884, 16.255], [8.311, 4.061, 15.501], [4.007, 8.349, 17.855], [8.996, 3.959, 11.776], [5.735, 3.296, 16.754], [10.289, 3.148, 12.735], [1.218, 1.056, 16.027], [7.268, 7.632, 13.82], [7.88, 8.992, 14.859], [9.061, 7.172, 13.529], [6.915, 5.39, 17.868], [0.95, 8.53, 13.896], [7.376, 8.112, 19.718], [3.974, 1.361, 18.12], [7.233, 6.081, 14.744], [3.869, 4.412, 18.046], [9.38, 2.17, 13.903], [3.544, 2.992, 19.983], [2.732, 8.532, 16.766]]}, "structure_after_r2SCAN": {"cell_angstrom": [10.5, 10.5, 29.0], "elements": "Si O O Si O O O O O O O O O O Si O O O O Si O Si O Si O O O Si O O Si O Si Si O O O O O Si O O Si Si Si Si Si O O O O O O Si Si O O O Si Si Si Si O O O O O O Si Si O O O O Hf O O Hf Hf O O Hf O O O O O Hf Hf O O Hf Hf O O Hf O O O O O Hf O O O Hf Hf Hf O O Hf O O O Hf O O O O O O O O Hf O Hf Hf Hf Hf O O O O O O O O Hf Hf Hf Hf O O O O Ti Ti O O O Ti O O O O Ti Ti Ti O O O O V O O O O O V", "tags": "1001111100110100100000001010110110011001000101000001100100111100111110012212212222211111122211212111212122211212122211221122112121112212122211111111111111111111111111111", "positions_angstrom": [[5.522, 5.226, 9.859], [6.033, 1.217, 6.271], [3.886, 8.082, 8.587], [3.122, 3.512, 10.84], [0.755, 1.884, 11.527], [0.996, 6.869, 11.897], [10.268, 0.394, 9.628], [6.96, 4.624, 10.33], [4.447, 2.524, 7.998], [1.002, 2.716, 5.234], [3.213, 3.111, 12.388], [7.594, 2.001, 11.042], [8.086, 0.843, 7.957], [1.599, 7.469, 9.699], [3.244, 1.565, 8.527], [6.092, 9.52, 7.803], [2.051, 4.743, 10.737], [9.304, 9.105, 8.006], [6.905, 5.936, 6.0], [1.547, 9.244, 5.838], [5.449, 5.414, 8.25], [9.769, 4.477, 8.467], [0.288, 3.91, 7.367], [2.596, 6.413, 5.961], [6.875, 0.131, 12.75], [10.462, 9.365, 5.559], [7.852, 10.027, 10.187], [6.982, 0.121, 6.973], [5.952, 7.98, 12.61], [4.512, 4.079, 10.321], [2.14, 1.703, 5.849], [0.355, 4.644, 13.638], [4.841, 7.998, 11.419], [4.805, 9.402, 8.774], [7.857, 9.764, 5.905], [8.96, 3.309, 9.223], [3.332, 8.12, 12.072], [8.753, 5.523, 7.777], [1.642, 5.239, 5.363], [3.431, 2.541, 13.883], [5.622, 3.816, 6.098], [9.032, 7.354, 5.942], [8.516, 5.862, 6.213], [7.868, 0.455, 11.548], [4.952, 2.414, 6.447], [0.248, 0.377, 11.197], [9.152, 8.893, 6.37], [4.192, 6.049, 5.941], [2.104, 0.169, 5.297], [2.278, 7.878, 5.256], [9.487, 4.816, 5.352], [2.83, 2.163, 9.962], [1.289, 9.664, 11.445], [5.515, 5.344, 6.614], [2.284, 7.912, 8.338], [5.124, 9.252, 10.378], [2.138, 6.531, 7.516], [2.01, 1.713, 7.485], [8.898, 10.346, 8.969], [1.7, 8.319, 12.314], [1.148, 6.095, 10.472], [8.073, 3.478, 10.579], [3.814, 0.082, 8.365], [1.738, 9.137, 7.441], [10.447, 5.429, 9.625], [9.392, 0.141, 12.078], [5.113, 6.595, 10.615], [2.824, 7.187, 15.505], [9.142, 2.58, 15.156], [0.465, 4.179, 5.776], [3.65, 2.209, 5.499], [5.189, 5.807, 15.535], [7.62, 10.171, 23.384], [2.373, 3.16, 23.402], [2.895, 8.24, 19.463], [2.373, 10.165, 23.39], [4.816, 6.657, 23.451], [2.887, 4.868, 19.331], [6.245, 3.16, 21.91], [10.06, 3.164, 23.448], [7.62, 3.168, 23.378], [1.0, 10.166, 21.918], [10.062, 6.667, 23.442], [1.216, 6.752, 19.705], [3.838, 6.574, 19.648], [1.286, 10.165, 19.743], [1.31, 3.178, 19.677], [8.06, 1.103, 19.41], [10.649, 6.619, 17.91], [2.372, 6.667, 23.4], [4.816, 3.155, 23.446], [1.002, 3.167, 21.927], [3.42, 5.258, 16.089], [3.167, 3.75, 14.927], [10.385, 4.915, 21.632], [5.465, 10.196, 17.995], [2.409, 8.413, 21.438], [1.724, 8.404, 17.697], [3.884, 10.058, 19.465], [10.518, 2.607, 16.068], [7.657, 8.415, 21.433], [10.006, 8.539, 15.012], [10.383, 8.416, 21.626], [1.814, 5.316, 17.554], [2.412, 4.918, 21.445], [8.915, 8.416, 23.015], [3.664, 1.408, 23.023], [6.396, 0.696, 14.626], [9.007, 6.954, 19.218], [7.658, 4.923, 21.429], [2.831, 1.334, 19.333], [4.816, 10.158, 23.448], [4.852, 1.822, 14.072], [10.062, 10.166, 23.441], [8.912, 1.415, 23.012], [7.656, 1.416, 21.426], [10.634, 10.362, 15.825], [6.648, 6.785, 19.845], [10.384, 1.418, 21.628], [5.129, 1.408, 21.627], [6.569, 10.029, 19.837], [10.281, 6.513, 15.634], [5.134, 4.912, 21.635], [3.664, 8.407, 23.024], [6.43, 3.49, 19.624], [7.976, 4.963, 19.29], [8.912, 4.915, 23.015], [10.544, 10.003, 18.119], [6.246, 10.161, 21.916], [9.531, 1.21, 18.028], [9.027, 9.713, 19.413], [6.69, 1.356, 18.065], [2.408, 1.42, 21.438], [5.132, 8.409, 21.633], [5.631, 10.095, 15.99], [7.622, 6.666, 23.394], [8.937, 3.063, 19.524], [1.003, 6.666, 21.923], [6.251, 6.662, 21.921], [3.668, 4.908, 23.028], [10.475, 3.001, 18.194], [9.839, 8.373, 17.117], [7.028, 8.567, 17.936], [9.708, 4.854, 18.014], [2.784, 10.132, 15.886], [9.47, 5.634, 14.299], [5.337, 2.952, 18.157], [7.977, 1.534, 15.454], [2.142, 1.562, 14.191], [1.558, 1.347, 17.676], [6.69, 4.885, 15.943], [8.538, 4.099, 15.191], [4.26, 8.378, 17.586], [9.056, 4.036, 11.751], [5.977, 3.278, 16.403], [10.498, 3.24, 12.519], [1.428, 1.084, 15.778], [7.442, 7.712, 13.662], [8.034, 9.03, 14.748], [9.236, 7.286, 13.318], [7.143, 5.391, 17.566], [1.125, 8.615, 13.807], [7.663, 8.178, 19.405], [4.25, 1.422, 17.819], [7.486, 6.132, 14.525], [4.206, 4.519, 17.772], [9.669, 2.196, 13.679], [3.859, 3.051, 19.674], [3.013, 8.567, 16.452]]}, "run_times": ["melt and quench of 2 cells with the learned potential PET-MAD, 64 runs (169 atoms): 1,965 to 6,290 s each on 4 vCPUs (AMD EPYC, Intel Xeon).", "r²SCAN relaxation, 128 runs (169 atoms): 113 to 1,026 s each on 16 vCPUs (AMD EPYC, Intel Xeon).", "HSE06 single point, 4 runs (169 atoms): 698 to 1,092 s each on 16 vCPUs (AMD EPYC, Intel Xeon)."]}